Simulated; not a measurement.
{"formula": "PbUO2(SeO3)2", "space_group": "Pmc2_1", "property": "point defect", "of": {"defect": "N on O's site", "site": ["O", "4c", 0.3518, 0.3509, 0.6135]}, "method": {"name": "r²SCAN supercell at one k-point, searched from several starting structures in PBEsol, corrected for its size, and set against HSE06's band edges", "program": "VASP 6.6.1, with our DFT code for the band edges and the permittivity, and pydefect 0.10.1 for the correction", "known_error": "Twenty-four acceptors' levels were 0.26 eV from measured ones on average, and mostly too deep; formation energies were 0.5 eV off for Schottky and Frenkel pairs, nearly all in halides, and a like calculation of neutral oxygen vacancies was 0.8 eV off."}, "notes": ["N₂ and O₂ are taken as no richer than at 1000 K and 1 bar, and all else is at 0 K.", "The remaining notes are on the crystal's structure and ground state.", "Where empty 5f levels set the gap, that in r²SCAN can be far narrower than a hybrid functional's, and we haven't tested it against measurement.", "With spin–orbit coupling a gap in r²SCAN is usually too narrow, so it needn't be nearer the real one than the gap without."], "caution": "Some of these results are doubtful; see the notes after them.", "structure": {"cell": {"a": 11.955, "b": 5.922, "c": 11.464}, "sites": [["Pb", "2a", 0, 0.0082, 0], ["Pb", "2b", 0.5, 0.4377, 0.2003], ["U", "4c", 0.2481, 0.5039, 0.4454], ["Se", "2a", 0, 0.3531, 0.2516], ["Se", "2b", 0.5, 0.1043, 0.9326], ["Se", "4c", 0.2677, 0.1391, 0.669], ["O", "2a", 0, 0.0893, 0.1995], ["O", "2b", 0.5, 0.1993, 0.7948], ["O", "4c", 0.1073, 0.3318, 0.3503], ["O", "4c", 0.1529, 0.3249, 0.0313], ["O", "4c", 0.1652, 0.1975, 0.5692], ["O", "4c", 0.2197, 0.2508, 0.7951], ["O", "4c", 0.3463, 0.3406, 0.3589], ["O", "4c", 0.3518, 0.3509, 0.6135], ["O", "4c", 0.3902, 0.245, 0.9969]], "relaxed_in": "r²SCAN", "starting_structure": "a measured one from the Crystallography Open Database"}, "values": {"host_band_gap_eV": 3.55, "stable_charges": null, "transition_levels": [{"charges": "+3/+2", "above_valence_band_eV": 0.6, "below_conduction_band_eV": 2.95}, {"charges": "+2/+1", "above_valence_band_eV": null, "below_conduction_band_eV": null}, {"charges": "+1/-1", "above_valence_band_eV": null, "below_conduction_band_eV": null}], "formation_energy_with_fermi_level_at_valence_band_top_eV": {"+3": 0.76, "+2": 1.36, "+1": null, "0": 4.2, "-1": 5.61}, "formation_energy_with_fermi_level_in_mid_gap_eV": 3.84, "growth_for_these_energies": {"favours_the_defect": "most", "chemical_potentials_from_elements_at_0_K_eV": {"N": -1.03, "O": -1.32}, "in_equilibrium_with": ["N₂ gas at 1000 K and 1 bar", "elemental Se", "solid PbUO₄ from the Materials Project"]}, "unpaired_electrons": {"+3": 0, "+2": 1, "+1": 0, "-1": 0}, "capture_of_a_carrier": {"charge_before": 0, "captures": "electron", "zero_phonon_line_eV": 2.13, "relaxation_energy_eV": 1.02, "mean_phonon_energy_meV": 48, "huang_rhys_factor": 21.0, "classical_barrier_to_nonradiative_capture_eV": 0.31, "emission_peak_if_radiative_eV": 1.12, "emission_width_at_300_K_eV": 0.61}}, "ground_state": {"method": "r²SCAN", "program": "our DFT code", "energy_above_hull_meV_per_atom": 0, "magnetic_order": "none"}, "notes_on_the_results": {"notes": ["Charges from +3 to −1 were calculated, in a supercell of 96 atoms whose images lie 11.8 Å apart. There, at one mean-value k-point, away from Γ, VASP relaxed 17 defect structures with PBEsol, and then, with r²SCAN, the best at each charge that the defect held. A relaxation stops, often at its first step in the second functional, once it is predicted to gain under 4 meV more in the first or 8 meV in the second, and that gain is counted. One that runs out of steps may have up to 50 meV left. The size correction (after Kumagai and Oba) uses a static permittivity of 8.1 to 18.6 by axis. Of three sites it is on the one that is lowest at a charge of −1, by 0.02 and 0.68 eV in PBEsol. Its other charges were started only there, and on another site its levels may differ. Of the nine sites that O has, only three were calculated.", "Aligned by the mean electrostatic potential, HSE06's valence-band top lies 0.44 eV below r²SCAN's, and its conduction-band bottom 0.94 eV above r²SCAN's, whose gap is 2.16 eV with the supercell's settings. These values leave out spin–orbit coupling, which narrows the ground state's gap by 0.19 eV. Unless it is said below, a deep level stays put while those edges move, so its depth changes by that edge's shift.", "At a charge of −1, it has 1 Se at 1.73 Å, 1 Pb at 2.30 Å and 1 U at 2.31 Å, where O had 1 Se at 1.73 Å, 1 Pb at 2.39 Å and 1 U at 2.46 Å. At a charge of +2, with one unpaired electron and 93% of the atoms' spin on one N and one O, it has 1 O at 1.30 Å, 1 Se at 1.92 Å and 1 U at 2.57 Å, where O had 1 Se at 1.73 Å, 1 Pb at 2.39 Å and 1 U at 2.46 Å (of which 1 Pb is now 3.41 Å away), and lies 0.9 Å off the site, and one Se atom has moved 1.0 Å away from the defect's site. At a charge of +3, it has 1 O at 1.21 Å and 1 U at 2.64 Å, where O had 1 Se at 1.73 Å, 1 Pb at 2.39 Å and 1 U at 2.46 Å (of which 1 Pb is now 3.78 Å away and 1 Se is now 2.17 Å away), and lies 1.0 Å off the site, and one Se atom has moved 1.3 Å away from the defect's site.", "At a charge of 0 the defect can capture an electron from the conduction-band bottom, which frees 2.13 eV. The atoms then move, by 3.8 amu^½ Å in mass-weighted distance, and give 1.02 eV to phonons, so the emission peaks at 1.12 eV. Of that relaxation, 0.31 eV is the correction for the cell's size, mostly for the ions' polarisation beyond it. The motion and its forces are only those within the cell. By the forces that set off that motion, the phonons' mean energy is 48 meV, and so the Huang–Rhys factor is 21. That makes the band 0.52 eV wide at half its height in the cold, and 0.61 eV at 300 K. The two states' parabolas cross 0.31 eV up, which is the classical barrier to capture without light. Any error in HSE06's gap passes into these energies. This capture is at the level (0/−1), 1.42 eV above the valence-band top and 2.13 eV below the conduction-band bottom. That isn't among the levels above, since the state at a charge of 0 misses being stable by 0.00 eV where it comes nearest. In that state, with one unpaired electron and 78% of the atoms' spin on one N, it has 1 Se at 1.80 Å, 1 Pb at 2.46 Å and 1 U at 2.49 Å, where O had 1 Se at 1.73 Å, 1 Pb at 2.39 Å and 1 U at 2.46 Å. Stiff modes rule the phonons' mean energy, so the Huang–Rhys factor is a lower bound. The electron is taken from its band's edge, though by this method it first traps itself in this crystal, by 0.74 eV, which would lower the zero-phonon line by as much. In our tests in GaN, this method's emission peaks were 0.15 to 0.9 eV too low.", "Much of the conduction-band bottom lies on U, whose 5f levels r²SCAN misplaces, so the defect's levels are less sure than usual.", "The closed shell at a charge of +1 came out unstable beside a stable open one, from whose structure it wasn't started. So a lower form or spin of it may have been missed, and its energy and levels aren't settled.", "These numbers aren't settled, and are only for information. The charges that came out stable are +3, +2 and −1. With the Fermi level at the valence-band top, the formation energy came out at 3.19 eV at a charge of +1. Counted from the valence-band top, the runs put the level (+2/−1) at 1.42 eV.", "By this method, the last hole at a charge of +3 is bound hardly more deeply, if at all, than one that traps itself in the perfect crystal, which gains 0.52 eV with its self-interaction avoided. So it may belong or pass to the host, and that charge may not be stable. Its structure at a charge of +1 isn't described here, and may differ by bonds that are broken or made. Only the nearest neighbours are listed, so longer bonds may be left out. In such a compound of Pb, HSE06's gap may be too wide as well as too narrow, and the levels' depths err with it. The edges' error also passes into the formation energies of charged states, and of those with a shallow or localised carrier.", "The remaining notes are on the crystal's structure and ground state.", "The ground state's band edges weren't searched for again with spin–orbit coupling, so its gap with that may be too wide."]}, "run_times": {"this_property": ["Our DFT code, r²SCAN single point (48 atoms, 12 k-points): 48 s on 4 vCPUs (AMD EPYC).", "Our DFT code, HSE06 single point (48 atoms, 8 k-points): 4.3 min on 32 vCPUs (AMD EPYC).", "Our DFT code, r²SCAN single point with band energies (48 atoms, 45 k-points, bands at 4 k-points): 28 s on 16 vCPUs (AMD EPYC).", "Our DFT code, r²SCAN DFPT Γ-point phonons, permittivity and Born charges with their ground state (48 atoms, 24 k-points, 96-point k-mesh for the field's response in a reduced basis): 5.6 h on 16 vCPUs (AMD EPYC).", "pydefect, finite-size charge corrections, 20 runs: 2 to 4 s each on 4 vCPUs, summing to 53 s.", "Its runs, timed or not, include those on the perfect crystal, and any on an element, but not those behind its hull of competing phases."]}}